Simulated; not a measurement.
{"formula": "Rb3Ca2Cl2F5", "space_group": "I4/mmm", "property": "orbital make-up of the electronic states", "method": {"name": "r²SCAN, with Löwdin's projections of the states", "program": "our DFT code", "known_error": "In our tests on 61 crystals, our DFT code and VASP agreed within 0.05 eV on a centre and 1 point on a share nine times in ten, but another choice of orbitals often changes a share by 10 to 60% of itself, and typically moves a centre by 0.1 eV, or by 0.3 for an early metal's d and 0.7 for a metal's p."}, "notes": ["Our DFT code projects the states on free atoms' orbitals, made orthogonal by Löwdin's method, and our own script averages over energy, so counts and shares are approximate.", "A shell's centre is the mean energy of the middle 80% of its filled states, over all its element's atoms, and its marks are the means around their 10% and 90% points. Its count includes its share of the bonds, so a formally empty shell has one too.", "What a shell has below the lowest energy that is counted, as in the 2s bands of N, O and F, is left out, so its count can be short.", "Energies are from the valence-band top, and states are counted down to −12 eV, or −17 for Rb 4p. A shell may have gaps between its marks, so its centre is a mean and needn't be a level. Weight in a distant band can pull a mark far out, and the centre too.", "The shares of the highest filled and the lowest empty state are means over any states that are degenerate with them. Those within 0.3 eV can differ, since a flatter band nearby can outweigh that state.", "The empty d shell of Ca is projected on for the shares, and not for the counts.", "The d shell of Ca is wide enough to take in part of the neighbours' states, so its weight in the filled states can be too high.", "These states are calculated without spin–orbit coupling, which would split Rb 4p.", "The remaining notes are on the crystal's structure and ground state.", "The gap of a halide in r²SCAN is typically 25 to 35% too narrow, by our tests."], "caution": "Some of these results are doubtful; see the notes after them.", "structure": {"cell": {"a": 4.509, "c": 25.403}, "sites": [["Rb", "2a", 0, 0, 0], ["Rb", "4e", 0, 0, 0.1738], ["Ca", "4e", 0, 0, 0.4133], ["Cl", "4e", 0, 0, 0.3048], ["F", "2b", 0, 0, 0.5], ["F", "8g", 0, 0.5, 0.0855]], "relaxed_in": "r²SCAN", "starting_structure": "a calculated one from the Alexandria database"}, "values": {"filled_shells": {"Rb 4p": {"electrons_per_atom": 6.0, "centre_eV": -8.17, "lower_mark_eV": -8.5, "upper_mark_eV": -8.0}, "Cl 3p": {"electrons_per_atom": 5.8, "centre_eV": -0.43, "lower_mark_eV": -0.8, "upper_mark_eV": -0.1}, "F 2p": {"electrons_per_atom": 5.8, "centre_eV": -2.1, "lower_mark_eV": -2.7, "upper_mark_eV": -1.6}}, "shares_within_0.3_eV_of_the_valence_band_top_percent": {"Cl 3p": 95, "F 2p": 1, "Ca 3d": 1, "the rest": 2}, "shares_within_0.3_eV_of_the_conduction_band_bottom_percent": {"F 2p": 1, "Cl 3p": 1, "the rest": 98}, "shares_of_the_highest_filled_state_percent": {"Cl 3p": 97, "Ca 3d": 1, "the rest": 2}, "shares_of_the_lowest_empty_state_percent": {"the rest": 100}}, "ground_state": {"method": "r²SCAN", "program": "our DFT code", "energy_above_hull_meV_per_atom": 34, "magnetic_order": "none"}, "notes_on_the_results": {"notes": ["The highest energy at which Rb 4p holds most of the states is −7.93 eV, and the next band begins 4.90 eV above that.", "The rest of the states lies in shells that aren't named, such as most elements' outer s, or in no orbital, as between the atoms. At the conduction-band bottom it is so large that the named shells are a poor description. Most metals' empty p shells aren't projected on, so their neighbours' counts and shares take in part of that weight."]}, "run_times": {"this_property": ["Our DFT code, r²SCAN single point with density of states, 2 runs (12 atoms, 6×6×6 k-mesh, 13×13×13 k-mesh for the density of states): 27 to 36 s each on 16 vCPUs (Intel Xeon).", "Of these, the runs added for the analysis of the shells (methods run: r²SCAN) used 7.2 vCPU-minutes.", "Of these, the runs added for the analysis of the band edges (methods run: r²SCAN) used 9.6 vCPU-minutes.", "A calculation may also rest on runs that weren't added for it."]}}